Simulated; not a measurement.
{"formula": "Na5Co3F14", "space_group": "P2_1/c", "property": "refractive index and optical absorption", "method": {"name": "r²SCAN+U by independent particles, moved to HSE06's gap, without excitons, local fields, phonons or spin–orbit coupling", "program": "dft", "known_error": "We have no test on magnets, and in our tests on 54 other crystals with direct gaps over 1.2 eV, it missed the refractive index measured below the gap by 3% on average."}, "notes": ["In a magnet one shift for all transitions is crude, and those within an ion's own shell, which colour many such crystals, are missing.", "The onsets share the error of HSE06's gap. In our tests on 44 magnetic insulators of 3d metals, HSE06 missed the measured gap, mostly an edge of absorption, by 0.7 eV on average, and was usually too wide.", "Coordinates of k are in the reciprocal axes of the conventional cell.", "The remaining notes are on the crystal's structure and ground state.", "In our tests on five chlorides and bromides, the gap in r²SCAN with a U was up to 1.5 eV too narrow. We have tested no fluoride, whose gap may be several eV too narrow.", "r²SCAN+U can choose the wrong magnetic order, or give one to a crystal that really has none.", "With a U, an order of the d orbitals can distort a crystal far more than it really does."], "caution": "The crystal's structure or ground state is in some doubt; see the notes after the results.", "values": {"refractive_index_at_long_wavelengths": 1.5, "electronic_permittivity": 2.24, "refractive_index_at_589_nm": 1.52, "refractive_index_at_589_nm_by_polarisation": {"along b": 1.5, "at 12° from a": 1.51, "at 24° from c": 1.56}, "birefringence_at_long_wavelengths": 0.053, "birefringence_at_589_nm": 0.061, "abbe_number": 29, "onset_of_direct_absorption_at_1_per_μm_eV": 4.07, "onset_above_band_gap_eV": 0.03, "onset_of_direct_absorption_at_10_per_μm_eV": 4.91, "direct_absorption_at_589_nm_per_μm": 0, "efficiency_of_an_ideal_solar_cell_0.5_μm_thick_by_direct_absorption_percent": 0.0}, "structure": {"cell": {"a": 7.352, "b": 7.282, "c": 12.51, "beta": 125.81}, "sites": [["Na", "2a", 0, 0, 0], ["Na", "4e", 0.0017, 0.1907, 0.75], ["Na", "4e", 0.4642, 0.7348, 0.2221], ["Co", "2b", 0.5, 0, 0], ["Co", "2c", 0, 0, 0.5], ["Co", "2d", 0.5, 0, 0.5], ["F", "4e", 0.0795, 0.7202, 0.1062], ["F", "4e", 0.1879, 0.1472, 0.646], ["F", "4e", 0.1881, 0.5642, 0.3725], ["F", "4e", 0.2295, 0.5721, 0.978], ["F", "4e", 0.3702, 0.5618, 0.8272], ["F", "4e", 0.3912, 0.2486, 0.4339], ["F", "4e", 0.4195, 0.0194, 0.1168]], "relaxed_in": "r²SCAN+U (U = 2.3 eV on Co)", "starting_structure": "a calculated one from the Materials Cloud three-dimensional crystals database, as copied in the data set Massive Atomic Diversity"}, "ground_state": {"method": "r²SCAN+U", "program": "dft", "energy_above_hull_meV_per_atom": 4, "magnetic_order": "ferrimagnetic"}, "notes_on_the_results": {"notes": ["Every transition is moved up by 1.64 eV, which makes the least direct gap 4.04 eV, as in HSE06. That is also its band gap.", "The transition across r²SCAN+U's least direct gap, at the zone-boundary point k = (0.5, 0.5, −0.5), is weak: its Kane energy 2|p|²/m is 0.01 eV, as a mean over polarisations. Several states lie at each end, and the Kane energy is summed over those at one end. The first transition at that point whose mean Kane energy is 1 eV or more lies 2.66 eV higher.", "Some polarisation reaches 1 per μm at 4.06 eV, and at 4.55 eV all of them do, a spread of 0.49 eV. The first polarisation lies nearly perpendicular to the ab plane and the last at 60° from c, 33° apart. In between, the strongest absorption falls back to 0.18 per μm, at 4.34 eV.", "Up to 11 eV, the mean ε₂, smoothed by 0.1 eV, has 5 peaks, of which the lowest in energy and the most prominent are 0.83 at 5.1 eV, 1.8 at 5.7 eV, 1.5 at 6.9 eV and 1.4 at 8.0 eV.", "The remaining notes are on the crystal's structure and ground state.", "The crystal's relaxation moved far from the starting structure.", "The crystal's relaxation began in space group P4/mnc with 44 atoms in the primitive cell, and didn't keep that symmetry."]}, "run_times": {"this_property": ["HSE06 single point with band energies (44 atoms, 18 k-points, bands at 6 k-points, spin-polarised): 2.3 min on 32 vCPUs (AMD EPYC).", "r²SCAN+U single point with independent-particle optics (44 atoms, 72 k-points, 36-point k-mesh for the optics, 349 bands, k·p interpolation between the k-points, spin-polarised): 2.1 min on 16 vCPUs (AMD EPYC).", "r²SCAN+U single point with independent-particle optics (44 atoms, 72 k-points, 1 k-point for the optics, 90 empty bands, spin-polarised): 3.6 min on 16 vCPUs (AMD EPYC).", "Together these used 2.7 vCPU-hours."]}}